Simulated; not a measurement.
{"formula": "CaLaGa3O7", "space_group": "Cmm2", "property": "effective masses", "method": {"name": "r²SCAN without spin–orbit coupling or phonons, as the bare bands' conductivity masses, averaged over each edge's carriers at 300 K", "program": "The DFT code and BoltzTraP2 26.3.1", "known_error": "In our tests against HSE06 with spin–orbit coupling, r²SCAN's mean masses were 8% off for the electrons of 12 semiconductors and 13% off for the holes of nine, which were mostly too light."}, "notes": ["A carrier's mass is the harmonic mean over directions.", "The distance to the next band is the least at one k-point, among the states within 0.1 eV of the edge.", "The remaining notes are on the crystal's structure and ground state.", "The gap in r²SCAN is typically 20 to 30% too narrow, by our tests."], "structure": {"cell": {"a": 11.117, "b": 11.372, "c": 5.267}, "sites": [["Ca", "4d", 0.1589, 0, 0], ["La", "4e", 0, 0.3357, 0.0256], ["Ga", "4c", 0.25, 0.25, 0.5288], ["Ga", "4d", 0.3514, 0, 0.5524], ["Ga", "4e", 0, 0.14, 0.4822], ["O", "2a", 0, 0, 0.3125], ["O", "2b", 0, 0.5, 0.7105], ["O", "4d", 0.3608, 0, 0.2108], ["O", "4e", 0, 0.1399, 0.8239], ["O", "8f", 0.124, 0.2179, 0.3166], ["O", "8f", 0.2139, 0.3756, 0.733]], "relaxed_in": "r²SCAN", "starting_structure": "a calculated one from the Materials Project"}, "values": {"electron_mass_mₑ": 0.42, "electron_masses_by_direction_mₑ": {"along b": 0.41, "along a": 0.42, "along c": 0.44}, "electron_density_of_states_mass_mₑ": 0.41, "effective_density_of_conduction_states_at_300_K_per_cm3": 6.7e+18, "conduction_bottom_at": "Γ", "distance_to_the_next_conduction_band_eV": 1.29, "hole_mass_mₑ": 2.3, "hole_masses_by_direction_mₑ": {"along b": 1.1, "along a": 4.8, "along c": 5.8}, "hole_density_of_states_mass_mₑ": 2.9, "effective_density_of_valence_states_at_300_K_per_cm3": 1.3e+20, "valence_top_at": "Γ", "distance_to_the_next_valence_band_eV": 0.01}, "ground_state": {"method": "r²SCAN", "program": "dft", "energy_above_hull_meV_per_atom": 2, "magnetic_order": "none"}, "run_times": {"this_property": ["r²SCAN single point with band energies, 5 runs (24 atoms, 24 k-points): from 17 s (bands at 36 k-points) to 57 s (bands at 320 k-points) on 16 vCPUs (AMD EPYC), summing to 3.3 min.", "r²SCAN single point with band energies (24 atoms, 24 k-points, bands at 4 k-points): 22 s on 4 vCPUs (AMD EPYC).", "BoltzTraP2, band interpolation and Boltzmann transport (24 atoms, 7 bands, 316 irreducible k-points): 16 s on 4 vCPUs (AMD EPYC).", "Together these used 56 vCPU-minutes."]}}